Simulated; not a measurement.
{"formula": "AuSb2As2", "space_group": "C2/m", "property": "Bader charges", "method": {"name": "r²SCAN+rVV10, with Bader's analysis of the density", "program": "our DFT code", "known_error": "In our tests on over 100 crystals, our DFT code's and VASP's mean charges of an element differed by 0.01 e in the median, and by about 0.3 e at most, in perchlorates, where our DFT code's match a calculation with all the electrons."}, "notes": ["A Bader charge is not an oxidation state: in a salt it's usually smaller, and in an alloy it also counts how the atoms share the space.", "Our own script averages the atoms' charges, and gives any maximum of the density on a bond between two like atoms of a non-metal or metalloid to those atoms.", "Electrons between the atoms, as in an electride, count as an atom's unless the density has a maximum there.", "The values leave out spin–orbit coupling."], "structure": {"cell": {"a": 12.186, "b": 4.008, "c": 5.153, "beta": 110.56}, "sites": [["Au", "2a", 0, 0, 0], ["Sb", "4i", 0.2055, 0, 0.7773], ["As", "4i", 0.4069, 0, 0.6708]], "relaxed_in": "r²SCAN+rVV10", "starting_structure": "a calculated one from the Alexandria database"}, "values": {"mean_charges_e": {"Au": -0.29, "Sb": 0.3, "As": -0.15}, "mean_basin_volumes_Å3": {"Au": 22.7, "Sb": 25.5, "As": 22.1}}, "ground_state": {"method": "r²SCAN+rVV10", "program": "our DFT code", "energy_above_hull_meV_per_atom": 100, "magnetic_order": "none"}, "notes_on_the_results": {"notes": ["The remaining notes are on the crystal's structure and ground state.", "The crystal's relaxation began in space group P-1 with 5 atoms in the primitive cell, and ended within 0.03 Å of the higher symmetry of space group C2/m."]}, "run_times": {"this_property": ["Our DFT code, r²SCAN+rVV10 single point with Bader charges (5 atoms, 840 k-points): 9 s on 16 vCPUs (AMD EPYC)."]}}